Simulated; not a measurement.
{"formula": "ScZr2NiCu2Al3", "space_group": "Amm2", "property": "optical response and colour of a metal", "method": {"name": "r²SCAN", "program": "dft", "known_error": "In our tests on 21 metals, its reflectance near 633 nm missed the measured one by 4 percentage points in the median, but by 19 to 28 in copper, TiN and AuAl₂, and in an earlier test by 38 in VN."}, "notes": ["The spectrum is that of independent particles, without local fields or spin–orbit coupling. The free electrons' damping isn't calculated, but taken as 0.1 eV. The transitions between bands are smeared by 0.1 eV, and their lifetimes, which would smooth peaks and dips, are left out.", "A reflectance is a flat surface's at normal incidence, and the colour is that of its mirror reflection in daylight. They and ε are means over polarisations. The film is free-standing and has that mean ε, and the sunlight is AM1.5G. The sphere is far smaller than the wavelength, and a value for a range is a mean over photon energy.", "r²SCAN puts the filled d bands of Cu too high, so any transitions from them begin too low, in a true metal by some tenths of an eV.", "The lowest plasmon is taken as the first energy at which ε₁ rises through zero with an ε₂ under 2, or under 5 if that zero is sharp. The strongest peak of energy loss can lie far higher. Over 8 eV ε₁ often grazes zero, so the plasmon can be many eV wide, and another zero could have counted. Its energy hasn't been tested against measurement."], "structure": {"cell": {"a": 3.981, "b": 11.213, "c": 6.561}, "sites": [["Sc", "2a", 0, 0, 0], ["Zr", "4d", 0, 0.2045, 0.3846], ["Ni", "2a", 0, 0, 0.5929], ["Cu", "4e", 0.5, 0.1658, 0.0912], ["Al", "2b", 0.5, 0, 0.3511], ["Al", "4e", 0.5, 0.1217, 0.711]], "relaxed_in": "r²SCAN", "starting_structure": "a calculated one from the Open Quantum Materials Database"}, "values": {"unscreened_plasma_energy_of_free_electrons_eV": 3.03, "least_unscreened_plasma_energy_over_polarisations_eV": 2.64, "polarisation_of_plasmon_and_onset": "along a", "lowest_plasmon_eV": 15.73, "interband_onset_eV": null, "reflectance_percent": {"450 nm": 53, "550 nm": 51, "633 nm": 53, "650 nm": 54}, "permittivity_at_633_nm": {"ε1": 0.71, "ε2": 20}, "interband_ε2": {"0.5 eV": 65, "0.75 eV": 42, "1 eV": 31, "1.25 eV": 29, "1.5 eV": 25, "2 eV": 19, "3 eV": 13, "5 eV": 8.9}, "colour_CIELAB": {"L*": 77, "a*": 1, "b*": 0, "C*": 1}, "sunlight_absorbed_by_an_opaque_piece_percent": 44, "daylight_through_a_10_nm_film_percent": 24, "width_of_hyperbolic_range_eV": 0.0, "absorption_of_a_small_sphere_in_water_um2_per_um3": {"400 to 700 nm": 15, "700 to 1350 nm": 5.7}, "mean_interband_ε2_from_800_to_2500_nm": 35}, "ground_state": {"method": "r²SCAN", "program": "dft", "energy_above_hull_meV_per_atom": 4, "magnetic_order": "none"}, "notes_on_the_results": {"notes": ["The free electrons' plasma energy is 3.03 eV (3.6 along a, 2.8 along b and 2.6 along c). The plasmon is given for light polarised along a, where the crystal conducts best. That polarisation's ε₁ first rises through zero at 1.44 eV, but with an ε₂ of 13 that is too damped to count as a plasmon. The lowest zero that is sharp, or has little loss, is the plasmon at 15.73 eV.", "For light polarised along a, the ε₂ of the transitions between bands is already over 1 at 0.3 eV, the lowest energy that is looked at, so no onset is given. A clear window, in which it stays under 1 just above the plasmon, is looked for only where the plasmon lies under 5 eV.", "At 633 nm, by axis, ε is 4.2 + 18i along a, −0.37 + 22i along b and −1.7 + 19i along c. Depending on the polarisation, it reflects 49% along a, 56% along b and 55% along c, a contrast of 6 points by the unrounded values.", "The absorption of a small sphere of it in water has no strong, clear peak between 0.5 and 5 eV, but rises to 51 μm² per μm³ by 5 eV. The sphere's plasmon needs ε₁ near −3.5 and a small ε₂.", "From 0.52 eV to 2.39 eV, ε₁ is negative for one polarisation and positive for another, and that is the widest of several such stretches. But to count as hyperbolic it has to be larger in size than ε₂ in both, and no such range is 0.05 eV wide. Within that stretch it comes nearest at 1.04 eV, where ε is −15 + 20i along a, 13 + 36i along b and 1.7 + 36i along c."]}, "run_times": {"this_property": ["r²SCAN single point with independent-particle optics (9 atoms, 420 k-points, 65 empty bands): 33 min on 4 vCPUs (AMD EPYC)."]}}